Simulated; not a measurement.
{"formula": "Li2NiCoF6", "space_group": "R3", "property": "orbital make-up of the electronic states", "method": {"name": "r²SCAN+U (U = 2.4 eV on Ni and 2.3 eV on Co), with Löwdin's projections of the states", "program": "our DFT code", "known_error": "In our tests on eleven compounds of Cr to Ni, VASP's U, which acts on other orbitals than our DFT code's, gave the d states 1 to 9 points more of the valence edge, in one made the lowest empty state another band's, and moved the d states' centre up by up to 0.4 eV and the anion's p down by up to 0.6 in the five where those were compared, while another choice of orbitals often changes a share by 10 to 60% of itself."}, "notes": ["Our DFT code projects the states on free atoms' orbitals, made orthogonal by Löwdin's method, and our own script averages over energy, so counts and shares are approximate.", "A shell's centre is the mean energy of the middle 80% of its filled states, over all its element's atoms, and its marks are the means around their 10% and 90% points. Its count includes its share of the bonds, so a formally empty shell has one too.", "What a shell has below the lowest energy that is counted, as in the 2s bands of N, O and F, is left out, so its count can be short.", "Energies are from the valence-band top, and states are counted down to −12 eV. A shell may have gaps between its marks, so its centre is a mean and needn't be a level. Weight in a distant band can pull a mark far out, and the centre too.", "The U lowers the filled states of the shell that it acts on and raises the empty ones, so these figures depend on its size.", "The shares of the highest filled and the lowest empty state are means over any states that are degenerate with them. Those within 0.3 eV can differ, since a flatter band nearby can outweigh that state.", "The rest of the states lies in shells that aren't named, such as most elements' outer s, or in no orbital, as between the atoms. Most metals' empty p shells aren't projected on, so their neighbours' counts and shares take in part of that weight.", "The remaining notes are on the crystal's structure and ground state.", "In our tests on five chlorides and bromides, the gap in r²SCAN with a U was up to 1.5 eV too narrow. We have tested no fluoride, whose gap may be several eV too narrow.", "r²SCAN+U can choose the wrong magnetic order, or give one to a crystal that really has none."], "caution": "The crystal's structure or ground state is in some doubt; see the notes after the results.", "structure": {"cell": {"a": 5.066, "c": 13.758}, "sites": [["Li", "3a", 0, 0, 0], ["Li", "3a", 0, 0, 0.4979], ["Ni", "3a", 0, 0, 0.7031], ["Co", "3a", 0, 0, 0.2065], ["F", "9b", 0.0228, 0.6702, 0.7755], ["F", "9b", 0.0234, 0.3608, 0.2761]], "relaxed_in": "r²SCAN+U (U = 2.4 eV on Ni and 2.3 eV on Co)", "starting_structure": "a calculated one from the Alexandria database"}, "values": {"filled_shells": {"Ni 3d": {"electrons_per_atom": 8.1, "centre_eV": -2.53, "lower_mark_eV": -5.6, "upper_mark_eV": -1.1}, "Co 3d": {"electrons_per_atom": 7.1, "centre_eV": -2.11, "lower_mark_eV": -5.4, "upper_mark_eV": -0.1}, "F 2p": {"electrons_per_atom": 5.8, "centre_eV": -3.95, "lower_mark_eV": -5.7, "upper_mark_eV": -2.1}}, "shares_within_0.3_eV_of_the_valence_band_top_percent": {"Co 3d": 85, "F 2p": 13, "Ni 3d": 1}, "shares_within_0.3_eV_of_the_conduction_band_bottom_percent": {"Co 3d": 79, "Ni 3d": 16, "F 2p": 4, "the rest": 1}, "shares_of_the_highest_filled_state_percent": {"Co 3d": 80, "F 2p": 16, "Ni 3d": 3}, "shares_of_the_lowest_empty_state_percent": {"Co 3d": 96, "F 2p": 3, "the rest": 1}, "other_spins_edge_below_the_valence_band_top_eV": 0.75, "other_spins_edge_above_the_conduction_band_bottom_eV": 0.26, "top_and_bottom_have_opposite_spins": false}, "ground_state": {"method": "r²SCAN+U", "program": "our DFT code", "energy_above_hull_meV_per_atom": 14, "magnetic_order": "ferrimagnetic"}, "notes_on_the_results": {"notes": ["The remaining notes are on the crystal's structure and ground state.", "The electrons with a U may settle in several states, and this is the lowest that a search found in this cell."]}, "run_times": {"this_property": ["Our DFT code, r²SCAN+U single point with density of states (10 atoms, 6×6×6 k-mesh, 13×13×13 k-mesh for the density of states, spin-polarised): 1.9 min on 16 vCPUs (Intel Xeon)."]}}